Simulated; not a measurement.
{"material": "amorphous Y₀.₉La₀.₁O₀.₉₁N₀.₃₉ on monolayer MoS₂", "family": "amorphous insulators on monolayer channels", "design": {"channel": "MoS2", "host": "Y", "guest": "La", "share": 0.1, "nitrogen": 0.3}, "what": "one periodic stack of partly crystallised Y₀.₉La₀.₁O₀.₉₁N₀.₃₉ and monolayer MoS₂, with two interfaces", "formula": "La5Mo12Y43H8N20O46S24", "method": "A stack is periodic, with one perfect trigonal prismatic sheet of 12 formula units between the two faces of a film of the insulator. The film was melted and quenched alone by the learned potential PET-MAD, with every mass set to 25 u, and four hydrogens on each face, which extra anions balance (two H₂O in an oxide). Restraints kept it within 21 Å, the anions apart, and each hydrogen on an anion near its face. That potential, with D3's dispersion, laid the sheet on the film and set the stack's height. Then r²SCAN+rVV10 relaxed its atoms for up to about eight steps at Γ, and r²SCAN at one other k-point lined up the sheet and the film's middle by the potentials at their atoms. The insulator's edges are medians over 6 cells of the glass alone, which PET-MAD quenched and r²SCAN relaxed. They are from PBE0 with 1/ε∞ of exact exchange, in one snapshot of PET-MAD's zero-point and 300 K vibrations. The sheet is cut from the 2H crystal, as r²SCAN+rVV10 relaxes that. Its edges are the free sheet's in HSE06, each moved as spin–orbit coupling moves r²SCAN's. The code is our DFT code, but for the crystal, the spin–orbit shifts and the glass's ε∞, which are VASP's.", "check_against_measurements": {"summary": "This method failed its check, against 20 barriers for holes by photoemission on MoS₂ and WS₂ of one or more layers. A change of insulator was 1.31 eV off (root mean square), where 0.5 was allowed and predicting no change gives 1.28. The values were 1.0 eV off, and the worst, one each of TiO₂ and ZnO, 2.5 eV. Three changes of channel on silica were 0.95 eV off, against 0.57. Six conduction edges by internal photoemission were from 0.4 eV too low to 1.4 eV too high. These figures are from before hydrogen was tethered to the anions in the melt. The channel's gap, which the barrier for electrons subtracts, is unchecked, as are the density, the permittivity and the bonds.", "properties": {}}, "caveats": ["The barriers rest on the dipoles of the film's faces, which the potential and the assumed amount of hydrogen set, and the standard errors leave that out. The potential feels no long-range field, and nothing keeps a film unpolarised. So a stack's barriers are for the film's middle, between faces whose own can differ by 2 eV. An insulator that is grown on a sheet may meet it quite differently, and its screening of the sheet's gap isn't included.", "A stack has a gap if r²SCAN gives it over 0.3 eV at its one k-point. The others are averaged in, and the mean is unsound if they are the majority.", "By our own rule, a cell is partly crystallised if its cations' strongest Bragg peak is over half a perfect crystal's. Glassy ones have 0.15 to 0.4 of it, and some lie between.", "The hybrid's gaps of these glasses can miss those of real films by about 2 eV either way. Silica's is 9.9 eV against a measured 8.9 (Afanas'ev and Stesmans, 2000).", "The quick quench leaves defects in some films, such as molecules of water, or silicon with under four anions."], "this_stack": {"electron_barrier_ev": null, "hole_barrier_ev": null, "r2scan_gap_at_one_k_point_ev": 0.017}, "mean_of_all_stacks": {"electron_barrier_ev": null, "hole_barrier_ev": null, "percent_with_a_gap": 0.0}, "partly_crystallised": true, "strongest_bragg_peak_of_the_cations": 0.568, "closest_pair_across_without_hydrogen": {"atoms": "S–O", "angstrom": 3.12}, "hydrogens_on_no_anion": 0, "oxygens_with_two_or_more_hydrogens": 0, "quench_ps": 14.7, "structure_from_learned_potential": {"lattice_angstrom": [[11.0, 0.0, 0.0], [-5.5, 9.526, 0.0], [0.0, 0.0, 24.813]], "sites_fractional": [["Mo", 0.1771, 0.6645, 0.0494], ["S", 0.8464, 0.3335, 0.9859], ["S", 0.8462, 0.3345, 0.1102], ["Mo", 0.3451, 0.9993, 0.0488], ["S", 0.0113, 0.6665, 0.987], ["S", 0.0116, 0.6658, 0.1126], ["Mo", 0.1781, 0.1642, 0.0499], ["S", 0.8439, 0.8288, 0.9887], ["S", 0.8441, 0.8316, 0.113], ["Mo", 0.3471, 0.4991, 0.0508], ["S", 0.0115, 0.1633, 0.987], ["S", 0.0076, 0.1632, 0.1111], ["Mo", 0.5136, 0.8312, 0.0487], ["S", 0.1819, 0.4977, 0.9883], ["S", 0.1774, 0.4982, 0.1127], ["Mo", 0.5127, 0.3321, 0.0497], ["S", 0.1773, 0.9981, 0.9868], ["S", 0.1792, 0.9986, 0.1129], ["Mo", 0.6772, 0.6636, 0.0506], ["S", 0.345, 0.3325, 0.9873], ["S", 0.3468, 0.3322, 0.1126], ["Mo", 0.8425, 0.9957, 0.0492], ["S", 0.5113, 0.663, 0.9871], ["S", 0.5122, 0.6665, 0.1132], ["Mo", 0.6787, 0.1643, 0.0482], ["S", 0.3448, 0.831, 0.9862], ["S", 0.3469, 0.8322, 0.1101], ["Mo", 0.8448, 0.5004, 0.0491], ["S", 0.5117, 0.1664, 0.9861], ["S", 0.5126, 0.1648, 0.1117], ["Mo", 0.0116, 0.8319, 0.0504], ["S", 0.677, 0.4987, 0.9874], ["S", 0.6789, 0.4975, 0.1127], ["Mo", 0.0113, 0.3312, 0.0491], ["S", 0.6786, 0.9967, 0.9855], ["S", 0.6777, 0.998, 0.1116], ["La", 0.6868, 0.7085, 0.5288], ["Y", 0.6841, 0.0402, 0.2799], ["O", 0.8622, 0.6392, 0.3334], ["Y", 0.0196, 0.0454, 0.5074], ["Y", 0.9268, 0.1887, 0.3776], ["O", 0.1396, 0.9617, 0.4627], ["O", 0.0037, 0.0232, 0.3656], ["O", 0.6702, 0.7033, 0.3715], ["O", 0.4528, 0.275, 0.7826], ["O", 0.3494, 0.0383, 0.384], ["N", 0.1513, 0.9499, 0.7745], ["Y", 0.2158, 0.8213, 0.727], ["O", 0.4679, 0.6114, 0.4642], ["N", 0.7668, 0.2772, 0.7517], ["Y", 0.34, 0.3738, 0.281], ["O", 0.8648, 0.3393, 0.3286], ["O", 0.9156, 0.147, 0.2895], ["Y", 0.4582, 0.95, 0.6318], ["N", 0.7957, 0.9526, 0.7639], ["O", 0.6535, 0.373, 0.3719], ["Y", 0.234, 0.4828, 0.7379], ["Y", 0.4482, 0.5741, 0.6355], ["N", 0.341, 0.0541, 0.6697], ["Y", 0.8808, 0.4832, 0.396], ["O", 0.0854, 0.528, 0.8749], ["O", 0.6805, 0.7416, 0.6511], ["Y", 0.2378, 0.1566, 0.3949], ["O", 0.4717, 0.584, 0.7274], ["N", 0.5558, 0.129, 0.3024], ["O", 0.9111, 0.1454, 0.5586], ["Y", 0.1146, 0.5813, 0.6261], ["Y", 0.5462, 0.1283, 0.7841], ["O", 0.0172, 0.7023, 0.427], ["Y", 0.3344, 0.0154, 0.2937], ["O", 0.3619, 0.3922, 0.3722], ["Y", 0.3655, 0.7235, 0.5246], ["Y", 0.5897, 0.8328, 0.4128], ["O", 0.2017, 0.6294, 0.4666], ["Y", 0.0125, 0.7101, 0.2661], ["Y", 0.3576, 0.0642, 0.5104], ["N", 0.5331, 0.4793, 0.5671], ["O", 0.0196, 0.0568, 0.6634], ["N", 0.2392, 0.1591, 0.5624], ["O", 0.3163, 0.3462, 0.6677], ["Y", 0.3406, 0.3729, 0.5151], ["O", 0.9107, 0.8342, 0.2507], ["Y", 0.3436, 0.7191, 0.2852], ["Y", 0.2528, 0.1595, 0.7399], ["N", 0.0255, 0.3692, 0.6729], ["O", 0.1368, 0.2671, 0.7737], ["O", 0.5509, 0.0045, 0.8502], ["O", 0.8101, 0.6265, 0.7531], ["O", 0.7559, 0.5723, 0.4714], ["Y", 0.6739, 0.0696, 0.5178], ["Y", 0.901, 0.8086, 0.3995], ["Y", 0.5781, 0.1498, 0.3942], ["N", 0.1568, 0.6182, 0.7711], ["La", 0.1217, 0.3291, 0.8684], ["O", 0.5952, 0.8606, 0.5614], ["Y", 0.7042, 0.3952, 0.5377], ["O", 0.9519, 0.514, 0.547], ["Y", 0.0369, 0.397, 0.5015], ["O", 0.5562, 0.7535, 0.8203], ["O", 0.6788, 0.0314, 0.6633], ["Y", 0.9259, 0.8519, 0.7808], ["N", 0.5553, 0.1504, 0.5657], ["La", 0.3432, 0.7335, 0.8405], ["O", 0.2459, 0.8442, 0.5557], ["Y", 0.6974, 0.7002, 0.2836], ["Y", 0.2581, 0.5132, 0.3939], ["O", 0.1286, 0.2498, 0.4557], ["Y", 0.8098, 0.9569, 0.6243], ["O", 0.865, 0.8608, 0.8648], ["Y", 0.9141, 0.1783, 0.7518], ["O", 0.4397, 0.2709, 0.4606], ["N", 0.0439, 0.73, 0.6594], ["Y", 0.0374, 0.0534, 0.2716], ["O", 0.574, 0.8094, 0.2703], ["O", 0.1926, 0.7876, 0.3239], ["Y", 0.0291, 0.7303, 0.5155], ["Y", 0.1273, 0.9485, 0.6228], ["N", 0.3469, 0.7108, 0.6498], ["Y", 0.9053, 0.4961, 0.787], ["O", 0.1542, 0.2609, 0.22], ["Y", 0.1196, 0.2675, 0.6201], ["N", 0.5719, 0.4773, 0.2549], ["O", 0.9044, 0.1882, 0.8414], ["N", 0.9272, 0.844, 0.5621], ["N", 0.2228, 0.4703, 0.5618], ["La", 0.0082, 0.372, 0.2457], ["Y", 0.5819, 0.8208, 0.73], ["Y", 0.8095, 0.6291, 0.6629], ["O", 0.4446, 0.9082, 0.7486], ["O", 0.3207, 0.5006, 0.8294], ["Y", 0.2506, 0.8171, 0.4099], ["O", 0.0321, 0.4056, 0.4116], ["O", 0.9074, 0.5074, 0.2357], ["O", 0.8028, 0.9037, 0.4599], ["Y", 0.4552, 0.2677, 0.6257], ["N", 0.2494, 0.1511, 0.3023], ["O", 0.7034, 0.0394, 0.3729], ["O", 0.7534, 0.2142, 0.2201], ["Y", 0.7011, 0.3618, 0.281], ["Y", 0.7827, 0.2748, 0.6619], ["La", 0.547, 0.5164, 0.8042], ["O", 0.2504, 0.8307, 0.2272], ["O", 0.7752, 0.2765, 0.4683], ["O", 0.3853, 0.7362, 0.3712], ["Y", 0.5685, 0.485, 0.4128], ["N", 0.4807, 0.9401, 0.4645], ["N", 0.7075, 0.4118, 0.6319], ["Y", 0.7264, 0.9638, 0.8513], ["N", 0.7494, 0.4844, 0.8544], ["N", 0.2257, 0.4968, 0.2988], ["H", 0.27, 0.8423, 0.1889], ["H", 0.5756, 0.4779, 0.2135], ["H", 0.7201, 0.2102, 0.184], ["H", 0.1775, 0.2524, 0.1832], ["H", 0.7199, 0.4027, 0.8806], ["H", 0.0498, 0.5391, 0.909], ["H", 0.7989, 0.5703, 0.8791], ["H", 0.9141, 0.8596, 0.8964]]}, "structure_after_r2scan": {"lattice_angstrom": [[11.0, 0.0, 0.0], [-5.5, 9.526, 0.0], [0.0, 0.0, 24.813]], "sites_fractional": [["Mo", 0.2197, 0.64, 0.044], ["S", 0.8859, 0.3069, 0.9814], ["S", 0.8899, 0.3065, 0.1064], ["Mo", 0.3871, 0.974, 0.0441], ["S", 0.0533, 0.6414, 0.9821], ["S", 0.0551, 0.6403, 0.1077], ["Mo", 0.2226, 0.1396, 0.0437], ["S", 0.8875, 0.8038, 0.9832], ["S", 0.8871, 0.8069, 0.1077], ["Mo", 0.3882, 0.4735, 0.0442], ["S", 0.0537, 0.1372, 0.9812], ["S", 0.0526, 0.1379, 0.1049], ["Mo", 0.5543, 0.8052, 0.0438], ["S", 0.2225, 0.4748, 0.981], ["S", 0.2198, 0.4732, 0.1064], ["Mo", 0.5535, 0.3062, 0.045], ["S", 0.2205, 0.9722, 0.9813], ["S", 0.2217, 0.975, 0.1072], ["Mo", 0.7195, 0.6391, 0.0456], ["S", 0.3887, 0.3072, 0.9813], ["S", 0.3864, 0.3066, 0.1072], ["Mo", 0.8845, 0.9705, 0.0437], ["S", 0.5548, 0.6385, 0.9815], ["S", 0.5527, 0.6397, 0.1076], ["Mo", 0.7206, 0.1399, 0.044], ["S", 0.3874, 0.8071, 0.9813], ["S", 0.3877, 0.8062, 0.1064], ["Mo", 0.8886, 0.4736, 0.0451], ["S", 0.5539, 0.141, 0.9817], ["S", 0.5538, 0.1392, 0.107], ["Mo", 0.0553, 0.8074, 0.0452], ["S", 0.7207, 0.4732, 0.9836], ["S", 0.7209, 0.4723, 0.1083], ["Mo", 0.0538, 0.307, 0.0431], ["S", 0.7194, 0.9725, 0.9807], ["S", 0.7198, 0.9725, 0.1066], ["La", 0.6808, 0.7225, 0.5315], ["Y", 0.6791, 0.0551, 0.2829], ["O", 0.8564, 0.6545, 0.3355], ["Y", 0.0117, 0.0591, 0.5093], ["Y", 0.9184, 0.2011, 0.3804], ["O", 0.1272, 0.9709, 0.4637], ["O", 0.9979, 0.0387, 0.3679], ["O", 0.6655, 0.7176, 0.3745], ["O", 0.434, 0.2884, 0.7827], ["O", 0.3405, 0.0491, 0.3865], ["N", 0.131, 0.9595, 0.778], ["Y", 0.2072, 0.8388, 0.7313], ["O", 0.4653, 0.6201, 0.4664], ["N", 0.7634, 0.2905, 0.7524], ["Y", 0.3328, 0.3866, 0.283], ["O", 0.8547, 0.3497, 0.3305], ["O", 0.9097, 0.1616, 0.2922], ["Y", 0.4579, 0.9745, 0.6406], ["N", 0.7648, 0.9366, 0.7631], ["O", 0.6451, 0.3858, 0.373], ["Y", 0.216, 0.4819, 0.7385], ["Y", 0.4352, 0.5813, 0.6365], ["N", 0.321, 0.0676, 0.6718], ["Y", 0.8708, 0.4932, 0.3988], ["O", 0.0301, 0.4786, 0.8671], ["O", 0.6679, 0.7453, 0.6498], ["Y", 0.2321, 0.1699, 0.3967], ["O", 0.452, 0.5845, 0.7281], ["N", 0.5465, 0.14, 0.3037], ["O", 0.9081, 0.163, 0.5587], ["Y", 0.1132, 0.6017, 0.6265], ["Y", 0.5374, 0.1495, 0.7839], ["O", 0.0116, 0.7107, 0.4285], ["Y", 0.3262, 0.0265, 0.2957], ["O", 0.3559, 0.4049, 0.3736], ["Y", 0.3608, 0.7476, 0.5293], ["Y", 0.5844, 0.846, 0.4158], ["O", 0.1989, 0.6407, 0.4704], ["Y", 0.0066, 0.7244, 0.2692], ["Y", 0.348, 0.0742, 0.5119], ["N", 0.5281, 0.484, 0.5702], ["O", 0.0074, 0.0676, 0.6652], ["N", 0.2296, 0.1708, 0.5634], ["O", 0.2993, 0.3546, 0.6691], ["Y", 0.3311, 0.3832, 0.5163], ["O", 0.9061, 0.8492, 0.2522], ["Y", 0.3402, 0.7333, 0.2886], ["Y", 0.2344, 0.1667, 0.7385], ["N", 0.0206, 0.3913, 0.6732], ["O", 0.1094, 0.2647, 0.7717], ["O", 0.5488, 0.0329, 0.8489], ["O", 0.8018, 0.6314, 0.7552], ["O", 0.7513, 0.5867, 0.4732], ["Y", 0.6671, 0.0857, 0.5212], ["Y", 0.8974, 0.8227, 0.4026], ["Y", 0.5694, 0.1624, 0.3967], ["N", 0.1645, 0.6384, 0.7764], ["La", 0.0986, 0.2908, 0.8659], ["O", 0.5946, 0.8778, 0.5635], ["Y", 0.6915, 0.4041, 0.5375], ["O", 0.9427, 0.5242, 0.5503], ["Y", 0.0343, 0.4138, 0.5042], ["O", 0.5085, 0.7529, 0.8192], ["O", 0.6928, 0.0663, 0.6634], ["Y", 0.9023, 0.8489, 0.7855], ["N", 0.5446, 0.1638, 0.5688], ["La", 0.2863, 0.6887, 0.8495], ["O", 0.229, 0.8534, 0.557], ["Y", 0.6944, 0.7146, 0.2872], ["Y", 0.2513, 0.5241, 0.3973], ["O", 0.1302, 0.2693, 0.4587], ["Y", 0.7967, 0.9644, 0.6263], ["O", 0.7904, 0.8063, 0.8644], ["Y", 0.8852, 0.1634, 0.7498], ["O", 0.4354, 0.2838, 0.463], ["N", 0.037, 0.7423, 0.6642], ["Y", 0.0304, 0.0672, 0.2747], ["O", 0.5714, 0.825, 0.2737], ["O", 0.1884, 0.7997, 0.3257], ["Y", 0.0163, 0.7387, 0.5165], ["Y", 0.1159, 0.9578, 0.6236], ["N", 0.3475, 0.7303, 0.6492], ["Y", 0.8963, 0.4998, 0.7896], ["O", 0.1441, 0.2729, 0.2201], ["Y", 0.1052, 0.2785, 0.6209], ["N", 0.5653, 0.4921, 0.2578], ["O", 0.8836, 0.1542, 0.8412], ["N", 0.918, 0.8559, 0.5642], ["N", 0.2212, 0.4842, 0.5653], ["La", 0.0011, 0.386, 0.2499], ["Y", 0.5473, 0.8178, 0.7325], ["Y", 0.8028, 0.6456, 0.6655], ["O", 0.451, 0.9528, 0.7347], ["O", 0.2955, 0.4828, 0.8331], ["Y", 0.2443, 0.8275, 0.4124], ["O", 0.0238, 0.4174, 0.4141], ["O", 0.9, 0.5226, 0.2373], ["O", 0.798, 0.9167, 0.4617], ["Y", 0.4353, 0.2732, 0.6258], ["N", 0.2438, 0.1641, 0.3037], ["O", 0.6955, 0.0531, 0.3754], ["O", 0.7483, 0.2251, 0.2197], ["Y", 0.692, 0.3739, 0.2834], ["Y", 0.7828, 0.3008, 0.6626], ["La", 0.533, 0.524, 0.8056], ["O", 0.2458, 0.8391, 0.2276], ["O", 0.7618, 0.2887, 0.4692], ["O", 0.3796, 0.7473, 0.3745], ["Y", 0.5613, 0.4992, 0.4146], ["N", 0.4719, 0.9529, 0.4682], ["N", 0.6892, 0.4284, 0.6326], ["Y", 0.689, 0.9513, 0.8509], ["N", 0.7246, 0.4704, 0.8543], ["N", 0.2188, 0.5099, 0.3007], ["H", 0.2667, 0.8537, 0.1897], ["H", 0.5711, 0.4953, 0.2163], ["H", 0.6977, 0.215, 0.1869], ["H", 0.1686, 0.261, 0.184], ["H", 0.6941, 0.387, 0.8796], ["H", 0.9756, 0.4697, 0.899], ["H", 0.7618, 0.5534, 0.8803], ["H", 0.8311, 0.8018, 0.8982]]}, "definitions": "The barrier for holes is the channel's valence edge less the insulator's, and that for electrons is the insulator's conduction edge less the channel's. By our own rule, the glass's valence edge passes over one filled level for every 20 anions, which in oxides usually puts it 0.2 to 0.7 eV under the highest, and with nitrogen can put it further. Its conduction edge passes over up to as many empty levels that are spread over fewer than ten atoms.", "notes_on_the_results": {"why_null": "Most of this design's stacks have no gap, so charge can cross their interfaces and pin the line-up. The mean barriers are left null, as are those of each stack with no gap."}, "run_times": ["r²SCAN and HSE06 on the channel in our DFT code, 2 runs (3 to 12 atoms): 8 to 30 s each on 16 vCPUs (AMD EPYC, Intel Xeon).", "melt, quench and vibrations of the glass with PET-MAD, 6 runs (99 atoms): 1,767 to 1,987 s each on 4 vCPUs (AMD EPYC).", "r²SCAN relaxation of the glass in our DFT code, 6 runs (99 atoms): 132 to 660 s each on 16 vCPUs (AMD EPYC, Intel Xeon).", "levels of the glass in our DFT code, once with HSE06 and twice with dielectric-dependent PBE0, 6 runs (99 atoms): 228 to 455 s each on 16 vCPUs (AMD EPYC).", "melt and quench of the film with PET-MAD, 16 runs (122 atoms): 691 to 2,136 s each on 4 vCPUs (AMD EPYC, Intel Xeon).", "relaxation of the sheet on the film with PET-MAD and D3, 16 runs (158 atoms): 229 to 1,014 s each on 4 vCPUs (AMD EPYC, Intel Xeon).", "r²SCAN+rVV10 relaxation of the stack in our DFT code, 16 runs (158 atoms): 66 to 253 s each on 16 vCPUs (AMD EPYC, Intel Xeon)."]}